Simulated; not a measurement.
{"formula": "TlCu(SeO4)(OH)", "space_group": "P2_1/m", "property": "magnetic ground state among collinear orders", "method": {"name": "r²SCAN+U (U = 3 eV on Cu)", "program": "dft", "known_error": "It can choose the wrong order, or give one to a crystal that really has none, and on three antiferromagnets of divalent Cu in our tests, r²SCAN with a U made the strongest coupling 1.3 to 1.9 times the measured one. Its competing phases and elements may have used one too. Put on one zero, their energies agreed within 0.13 meV per atom in nine of ten, but about one magnetic run in fifty ended in another state."}, "notes": ["The moments are spins alone, and a site's is that within a sphere whose radius is about 0.4 of its atom's shortest bond.", "The values with spin–orbit coupling rest on a further run, with no atom moved and the spins started along c. All the others leave it out.", "In our tests on ten oxides and oxychlorides of divalent Cu, the gap in r²SCAN with a U missed measured ones by 0.4 eV on average, and was from 1.0 too narrow to 0.4 too wide.", "Where Cu is beyond divalent, the gap and the moments can be false: r²SCAN with a U gave both to LaCuO₃, whose films are paramagnetic metals (Wang et al., arXiv:2504.07369, 2025)."], "caution": "Some of these results are doubtful; see the notes after them.", "values": {"magnetic_order": "antiferromagnetic", "kind_of_order_is_decided_in_this_method": true, "net_moment_μB_per_formula_unit": 0.0, "site_moments_μB": {"Cu": [0.74, -0.74]}, "with_spin_orbit": {"sizes_of_spin_moments_μB": {"Cu": 0.73}}, "without_it_on_the_same_k_points": {"sizes_of_spin_moments_μB": {"Cu": 0.74}}, "list_of_orders": [{"order": "spins opposed in all of the Cu–Cu pairs at 2.97 Å, all at 4.58 Å and none at 9.09 Å", "energy_meV_per_magnetic_atom": -4.3}, {"order": "spins opposed in all of the Cu–Cu pairs at 2.97 Å, all at 4.58 Å and all at 9.09 Å", "energy_meV_per_magnetic_atom": -4.2}, {"order": "spins opposed in all of the Cu–Cu pairs at 2.97 Å, none at 4.58 Å and all at 9.09 Å", "energy_meV_per_magnetic_atom": -4.1}, {"order": "the ground state's order (spins opposed in all of the Cu–Cu pairs at 2.97 Å, none at 4.58 Å and none at 9.09 Å)", "energy_meV_per_magnetic_atom": -4.1}, {"order": "parallel spins", "energy_meV_per_magnetic_atom": 0}]}, "structure": {"cell": {"a": 4.572, "b": 5.954, "c": 9.089, "beta": 94.18}, "sites": [["Tl", "2e", 0.0938, 0.25, 0.3839], ["Cu", "2a", 0, 0, 0], ["H", "2e", 0.4011, 0.25, 0.1008], ["Se", "2e", 0.4825, 0.25, 0.7724], ["O", "2e", 0.1887, 0.25, 0.1006], ["O", "2e", 0.6577, 0.25, 0.6223], ["O", "2e", 0.7264, 0.25, 0.9233], ["O", "4f", 0.2869, 0.0209, 0.7878]], "relaxed_in": "r²SCAN+U (U = 3 eV on Cu)", "starting_structure": "a measured one from the Crystallography Open Database"}, "ground_state": {"method": "r²SCAN+U", "program": "dft", "energy_above_hull_meV_per_atom": 0}, "notes_on_the_results": {"notes": ["By their coarse meshes of k-points, the list's energies can be several meV off.", "Spins are opposed in all of the Cu–Cu pairs at 2.98 Å. The spins form alternating (010) layers, 3.0 Å apart.", "This is the lowest state found from 13 collinear starts. The list's distances and energies, per Cu, are from rougher runs with fewer k-points, on the structure relaxed from parallel spins. With the two compared states relaxed and with the full k-points, this state lies 4.8 meV per Cu below parallel spins. The order that is lowest in the list has no final run to set against this one, so the pattern of the opposed spins is in doubt. The list leaves out further states, from −3.1 up.", "The electrons with a U may settle in several states, and this is the lowest that a search found in this cell."]}}